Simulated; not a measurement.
{"series": "P on C's site in different crystals", "what_changes": "the host, in order of its band gap", "about": "These values are gathered from the members' own records, and the series may have further members that aren't given here. A pair of members is compared in the methods that have both. The methods disagree on it if two put it in opposite orders, each by more than any stated margin, and it's otherwise too close to tell if one is within that margin. Signs are counted likewise. A percentage is null where the mean size is within the margin. Agreement between methods doesn't show that they're right.", "quantities": [{"quantity": "the donor level, at which it stops being positive, in eV below the conduction-band bottom", "methods_and_checks": ["Each member is one guest atom in a supercell at one k-point, corrected for the cell's size, and usually by a larger cell in r²SCAN, which in narrow gaps has four. With VASP its structures were searched for in PBEsol and relaxed in r²SCAN, with rVV10 where that is named. The hybrids HSE06 and DD-RSH-CAM, in our DFT code, start mainly from those and from each other's, and r²SCAN's levels are set against HSE06's band edges, so the three aren't independent. Spin–orbit coupling is left out. Where an element has several sites, members may be on different ones. A value that isn't settled is left out, and the members' own records have further doubts. On 104 measured levels r²SCAN was 14% of the gap off on average, which passed our mark. It missed on 3d metals on a site and in Ge. On 105 measured levels HSE06 was 13% of the gap off on average, which passed our mark. It missed on 3d metals on a site, on interstitials and in Ge. On 98 measured levels DD-RSH-CAM was 16% of the gap off on average, which passed our mark. It missed on 3d metals on a site, on interstitials, in Ge, on single acceptors, on interstitial hydrogen and on 3d metals. The tests of the method as it's run here weren't blind: the calculation, and our rules for which values count, were refined after results on those cases had been seen, though nothing was fitted to them. In earlier blind tests against measurement, all three passed our mark on hydrogen and missed it on single donors, and r²SCAN passed it on 3d metals and missed it on single acceptors. A level in the gap is never negative, so the tally of signs says nothing here."], "members": [{"member": "SiC (F-43m)", "note": "A hydrogen-like model gives it in each method.", "r²SCAN": 0.04, "HSE06": 0.04, "DD-RSH-CAM": 0.04}, {"member": "SiC (P6_3mc)", "note": "A hydrogen-like model gives it in r²SCAN. A spread carrier makes it less sure in HSE06. It isn't settled in DD-RSH-CAM.", "r²SCAN": 0.05, "HSE06": 0.05}, {"member": "B4C (Cm)", "note": "It is (+1/−1) in each method.", "r²SCAN": 0.73, "HSE06": 0.82, "DD-RSH-CAM": 0.93}, {"member": "C (Fd-3m)", "note": "It isn't settled in r²SCAN.", "HSE06": 0.64, "DD-RSH-CAM": 0.77}, {"member": "Si2CN4 (Aea2)", "note": "It isn't settled in r²SCAN.", "HSE06": 4.47, "DD-RSH-CAM": 5.04}], "agreement": {"margin": 0.05, "all methods": {"on_each_member's_sign": {"agree": 3, "disagree": 0, "too_close_to_tell": 2}, "on_each_pair's_order": {"agree": 7, "disagree": 0, "too_close_to_tell": 1}}, "DD-RSH-CAM against HSE06": {"on_each_member's_sign": {"agree": 3, "disagree": 0, "too_close_to_tell": 1}, "on_each_pair's_order": {"agree": 6, "disagree": 0}, "mean_difference": 0.203, "mean_absolute_difference_as_percent_of_the_mean_size": 13.6, "mean_absolute_difference_in_changes_between_members_as_percent_of_their_mean_size": 12.8}, "r²SCAN against HSE06": {"on_each_member's_sign": {"agree": 1, "disagree": 0, "too_close_to_tell": 2}, "on_each_pair's_order": {"agree": 2, "disagree": 0, "too_close_to_tell": 1}, "mean_difference": -0.03, "mean_absolute_difference_as_percent_of_the_mean_size": 9.9, "mean_absolute_difference_in_changes_between_members_as_percent_of_their_mean_size": 11.5}}}, {"quantity": "the acceptor level, at which it turns negative, in eV above the valence-band top", "methods_and_checks": ["Each member is one guest atom in a supercell at one k-point, corrected for the cell's size, and usually by a larger cell in r²SCAN, which in narrow gaps has four. With VASP its structures were searched for in PBEsol and relaxed in r²SCAN, with rVV10 where that is named. The hybrids HSE06 and DD-RSH-CAM, in our DFT code, start mainly from those and from each other's, and r²SCAN's levels are set against HSE06's band edges, so the three aren't independent. Spin–orbit coupling is left out. Where an element has several sites, members may be on different ones. A value that isn't settled is left out, and the members' own records have further doubts. On 104 measured levels r²SCAN was 14% of the gap off on average, which passed our mark. It missed on 3d metals on a site and in Ge. On 105 measured levels HSE06 was 13% of the gap off on average, which passed our mark. It missed on 3d metals on a site, on interstitials and in Ge. On 98 measured levels DD-RSH-CAM was 16% of the gap off on average, which passed our mark. It missed on 3d metals on a site, on interstitials, in Ge, on single acceptors, on interstitial hydrogen and on 3d metals. The tests of the method as it's run here weren't blind: the calculation, and our rules for which values count, were refined after results on those cases had been seen, though nothing was fitted to them. In earlier blind tests against measurement, all three passed our mark on hydrogen and missed it on single donors, and r²SCAN passed it on 3d metals and missed it on single acceptors. A level in the gap is never negative, so the tally of signs says nothing here."], "members": [{"member": "SiC (F-43m)", "note": "None is counted, though there may be one, in each method."}, {"member": "SiC (P6_3mc)", "note": "None is counted, though there may be one, in r²SCAN and HSE06. It isn't settled in DD-RSH-CAM."}, {"member": "B4C (Cm)", "note": "It is (+1/−1) in each method.", "r²SCAN": 3.07, "HSE06": 2.99, "DD-RSH-CAM": 3.09}, {"member": "C (Fd-3m)", "note": "None is counted, though there may be one, in each method."}, {"member": "Si2CN4 (Aea2)", "note": "It rests on a trapped carrier's orbital in r²SCAN.", "r²SCAN": 2.91, "HSE06": 2.22, "DD-RSH-CAM": 3.2}], "agreement": {"margin": 0.05, "all methods": {"on_each_member's_sign": {"agree": 2, "disagree": 0}, "on_each_pair's_order": {"agree": 0, "disagree": 1}}, "HSE06 against r²SCAN": {"on_each_member's_sign": {"agree": 2, "disagree": 0}, "on_each_pair's_order": {"agree": 1, "disagree": 0}, "mean_difference": -0.385, "mean_absolute_difference_as_percent_of_the_mean_size": 12.9, "mean_absolute_difference_in_changes_between_members_as_percent_of_their_mean_size": 381.3}, "DD-RSH-CAM against r²SCAN": {"on_each_member's_sign": {"agree": 2, "disagree": 0}, "on_each_pair's_order": {"agree": 0, "disagree": 1}, "mean_difference": 0.155, "mean_absolute_difference_as_percent_of_the_mean_size": 5.2, "mean_absolute_difference_in_changes_between_members_as_percent_of_their_mean_size": 168.8}}}, {"quantity": "formation energy from the elements at 0 K, with the Fermi level in mid-gap, in eV", "methods_and_checks": ["The guest comes from its element at 0 K, and any atom that it replaces returns to its own, so no compound limits their chemical potentials. The Fermi level is in the middle of HSE06's gap, and each method has its own lowest charge there. The elements have r²SCAN's structures and magnetic orders in each method, but for weak moments and moves worth under 0.05 eV, and any change that r²SCAN found in a larger supercell is added in each. Unless it's noted otherwise, the r²SCAN and rev-vdW-DF2 values are VASP's, shifted by our DFT code's difference from it on single points in r²SCAN. The HSE06 value comes from the same code and supercells as its levels, with no dispersion forces. The rev-vdW-DF2 value comes from single points in VASP on r²SCAN's structures and spins, at each charge within 0.5 eV of the lowest in r²SCAN. HSE06's and rev-vdW-DF2's formation energies haven't been checked against measurements."], "members": [{"member": "SiC (F-43m)", "r²SCAN": 1.25, "HSE06": 1.18, "rev-vdW-DF2": 1.37}, {"member": "SiC (P6_3mc)", "r²SCAN": 1.77, "HSE06": 1.7, "rev-vdW-DF2": 1.9}, {"member": "B4C (Cm)", "r²SCAN": 1.23, "HSE06": 1.23, "rev-vdW-DF2": 1.46}, {"member": "C (Fd-3m)", "r²SCAN": 4.95, "HSE06": 4.86, "rev-vdW-DF2": 5.24}, {"member": "Si2CN4 (Aea2)", "r²SCAN": 0.63}], "agreement": {"margin": 0.1, "all methods": {"on_each_member's_sign": {"agree": 4, "disagree": 0}, "on_each_pair's_order": {"agree": 5, "disagree": 0, "too_close_to_tell": 1}}, "HSE06 against r²SCAN": {"on_each_member's_sign": {"agree": 4, "disagree": 0}, "on_each_pair's_order": {"agree": 5, "disagree": 0, "too_close_to_tell": 1}, "mean_difference": -0.0575, "mean_absolute_difference_as_percent_of_the_mean_size": 2.5, "mean_absolute_difference_in_changes_between_members_as_percent_of_their_mean_size": 2.3}, "rev-vdW-DF2 against r²SCAN": {"on_each_member's_sign": {"agree": 4, "disagree": 0}, "on_each_pair's_order": {"agree": 5, "disagree": 0, "too_close_to_tell": 1}, "mean_difference": 0.193, "mean_absolute_difference_as_percent_of_the_mean_size": 8.4, "mean_absolute_difference_in_changes_between_members_as_percent_of_their_mean_size": 5.2}}}]}